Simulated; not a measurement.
{"formula": "NbCoRu2", "space_group": "P4/mmm", "property": "Mössbauer parameters", "of": {"nucleus": "99Ru"}, "method": {"name": "r²SCAN", "program": "dft", "known_error": "In our tests its isomer shifts missed 11 measured ones by 0.06 mm/s on average, of a range of 1.9."}, "notes": ["The parameters are for atoms at rest. Velocities are for the γ ray of 89.4 keV. The coupling is eQVzz, for the excited level's tabulated quadrupole moment Q of +231 mb (Stone, IAEA, INDC(NDS)-0833, 2021).", "The hyperfine field rests on the calculated magnetic order, leaves out its orbital and dipolar parts, which can be as large, and isn't given as a value. In our tests on two oxides, with parallel spins, it was 0.9 and 2.9 times the measured one.", "The isomer shift is against Ru metal, from the density at the nucleus by a straight line that is fitted to the measured shifts of 11 sites. Four of those are complex ions, which we calculated in salts of our own choice. We haven't compared this nucleus's calculated couplings with measured ones.", "The gradients are those of the magnetic state, whose order, uneven filling of the orbitals or slight distortion can give a site a gradient or an asymmetry that the structure's symmetry forbids.", "A range runs over a site's atoms, which the magnetic state makes differ.", "The remaining notes are on the crystal's structure and ground state.", "r²SCAN puts the magnetic metals Cr, Fe and Co too low in energy beside many of their compounds, so one that has been made can seem unstable, most of all where that element is among its competing phases.", "r²SCAN can give a metal moments that are too large, or that the real one lacks, and can choose the wrong order."], "caution": "The crystal's structure or ground state is in some doubt; see the notes after the results.", "values": {"sites": {"Ru": {"isomer_shift_mm_per_s": 0.05, "quadrupole_coupling_mm_per_s": {"from": -0.19, "to": 0.19}, "Vzz_1e21_V_per_m2": {"from": -2.41, "to": 2.51}, "asymmetry": {"from": 0.47, "to": 0.49}, "contact_hyperfine_field_T": null}}}, "structure": {"cell": {"a": 3.842, "c": 3.739}, "sites": [["Nb", "1a", 0, 0, 0], ["Co", "1c", 0.5, 0.5, 0], ["Ru", "2e", 0, 0.5, 0.5]], "relaxed_in": "r²SCAN", "starting_structure": "a calculated one from the Alexandria database"}, "ground_state": {"method": "r²SCAN", "program": "dft", "energy_above_hull_meV_per_atom": 82, "magnetic_order": "antiferromagnetic"}, "notes_on_the_results": {"notes": ["At Ru the calculation gives a contact hyperfine field of size 0.0 to 7.8 T.", "By Löwdin's projections, Ru's d orbitals hold 7.33 electrons, and dxy + dx²−y² − (dxz + dyz)/2 − dz² is −0.08, with z along the axis of Vzz. These counts move charge from anions to cations, so they compare only between sites with like neighbours, and to about 0.03 electron. A positive imbalance makes Vzz more positive, but uneven p orbitals, which aren't counted, often outweigh it.", "The remaining notes are on the crystal's structure and ground state.", "In its magnetic order, a distortion strains the crystal by up to 0.6%, which is averaged out in the structure that is given."]}, "run_times": {"this_property": ["r²SCAN single point with electric field gradients, 2 runs (8 atoms, spin-polarised): 71 s (1,716 k-points) and 2.2 min (3,564 k-points) on 16 vCPUs (Intel Xeon).", "r²SCAN single point (8 atoms, 800 k-points, spin-polarised): 37 s on 16 vCPUs (Intel Xeon).", "Together these used 65 vCPU-minutes."]}}